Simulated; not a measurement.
{"formula": "MgZrNi4", "space_group": "F-43m", "property": "orbital make-up of the electronic states", "method": {"name": "r²SCAN, with Löwdin's projections of the states", "program": "our DFT code", "known_error": "In our tests on 61 crystals, our DFT code and VASP agreed within 0.05 eV on a centre and 1 point on a share nine times in ten, but another choice of orbitals often changes a share by 10 to 60% of itself, and typically moves a centre by 0.1 eV, or by 0.3 for an early metal's d and 0.7 for a metal's p."}, "notes": ["Our DFT code projects the states on free atoms' orbitals, made orthogonal by Löwdin's method, and our own script averages over energy, so counts and shares are approximate.", "A shell's centre is the mean energy of the middle 80% of its filled states, over all its element's atoms, and its marks are the means around their 10% and 90% points. Its count includes its share of the bonds, so a formally empty shell has one too.", "Energies are from the Fermi level, and states are counted down to −12 eV, or −17 for Zr 4d. A shell may have gaps between its marks, so its centre is a mean and needn't be a level. Weight in a distant band can pull a mark far out, and the centre too.", "Densities of states are of both spins, and are converged to about 5%, except beside narrow peaks and in dips. Those at the Fermi level are averaged over about 0.1 eV, so beside a steep edge they take in its tail.", "The rest of the states lies in shells that aren't named, such as most elements' outer s, or in no orbital, as between the atoms. Most metals' empty p shells aren't projected on, so their neighbours' counts and shares take in part of that weight."], "structure": {"cell": {"a": 6.803}, "sites": [["Mg", "4a", 0, 0, 0], ["Zr", "4c", 0.25, 0.25, 0.25], ["Ni", "16e", 0.6258, 0.6258, 0.6258]], "relaxed_in": "r²SCAN", "starting_structure": "a calculated one, made by putting other elements into a structure from the Materials Project or the Crystallography Open Database and relaxing it with the learned potential PET-OMat"}, "values": {"filled_shells": {"Zr 4d": {"electrons_per_atom": 3.4, "centre_eV": -2.77, "lower_mark_eV": -4.8, "upper_mark_eV": -0.8}, "Ni 3d": {"electrons_per_atom": 8.9, "centre_eV": -2.14, "lower_mark_eV": -3.7, "upper_mark_eV": -0.7}}, "states_at_the_fermi_level_per_eV_per_atom": 0.49, "mean_states_per_eV_per_atom_in_ranges_from_the_fermi_level": {"−1.5 to 0 eV": 1.47, "−0.3 to 0 eV": 0.62, "0 to 0.3 eV": 0.63, "0 to 1.5 eV": 0.56}, "shares_at_the_fermi_level_percent": {"Ni 3d": 66, "Zr 4d": 12, "the rest": 21}, "states_at_the_fermi_level_per_eV_per_atom_of_its_element": {"Zr 4d": 0.36, "Ni 3d": 0.49}}, "ground_state": {"method": "r²SCAN", "program": "our DFT code", "energy_above_hull_meV_per_atom": 0, "magnetic_order": "none"}, "notes_on_the_results": {"notes": ["Within 1.5 eV of the Fermi level the density of states, per eV and atom and averaged over about 0.1 eV, is highest (3.05) at −1.20 eV. It stays above half of that from −1.43 to −0.83 eV. Within 1.5 eV of the Fermi level it is lowest (0.31) at +1.25 eV."]}, "run_times": {"this_property": ["Our DFT code, r²SCAN single point with density of states (6 atoms, 9×9×9 k-mesh, 17×17×17 k-mesh for the density of states): 36 s on 4 vCPUs (AMD EPYC)."]}}